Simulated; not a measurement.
{"formula": "AgSeS2O8", "space_group": "C2/m", "property": "surface energy and band edges", "of": {"face": "(1 0 -1)", "terminations": ["half a plane of AgSe, with SO at 0.72 Å beneath it as cut", "half a plane of AgSe, with SO at 0.72 Å beneath it as cut"]}, "method": {"name": "r²SCAN+rVV10 on a slab", "program": "dft"}, "notes": ["The cut leaves half of one plane on each side, and a face that ends in a whole plane can have very different values.", "The cut breaks 5.7 Ag–O (2.49 to 2.51 Å), 3.8 Se–O (2.06 Å) and 3.8 S–O (1.44 Å) bonds per nm², for the two new faces together.", "The slab's two sides end in the same planes, but their atoms may lie differently, so its energy and stress are their means, and any pair of numbers has one for each.", "The slab is bare and stoichiometric. A learned potential (PET-OMat) chose its cut and starting positions, from which r²SCAN+rVV10 relaxed it, with its middle held.", "The remaining notes are on the crystal's structure and ground state.", "Where the moments lie on non-metals, the gap in r²SCAN+rVV10 can be far narrower than a hybrid functional's.", "r²SCAN+rVV10 can choose the wrong magnetic order, or give one to a crystal that really has none."], "caution": "Some of these results are doubtful; see the notes after them.", "values": {"mean_surface_energy_J_per_m2": null, "ionisation_energy_eV": null, "electron_affinity_eV": null}, "structure": {"cell": {"a": 8.766, "b": 5.104, "c": 7.324, "beta": 100.25}, "sites": [["Ag", "2a", 0, 0, 0], ["Se", "2c", 0, 0, 0.5], ["S", "4i", 0.3748, 0, 0.263], ["O", "4i", 0.2907, 0, 0.0751], ["O", "4i", 0.2886, 0, 0.4125], ["O", "8j", 0.0148, 0.2608, 0.7162]], "relaxed_in": "r²SCAN+rVV10", "starting_structure": "a calculated one from the Alexandria database", "slab": {"atoms": 96, "thickness_A": 12.2, "surface_cell": {"a": 10.21, "b": 11.56, "gamma": 63.8}}}, "ground_state": {"method": "r²SCAN+rVV10", "program": "dft", "energy_above_hull_meV_per_atom": 111, "magnetic_order": "antiferromagnetic"}, "notes_on_the_results": {"notes": ["More than 3.5 Å below the face, neighbouring atoms move 1.0 Å against each other as the slab relaxes, so it may no longer be a piece of this crystal. So its figures are unreliable, and none is given as a value.", "The remaining notes are on the crystal's structure and ground state.", "The crystal's relaxation moved far from the starting structure.", "The crystal's strongest bonds, judged by their lengths, formed layers before its relaxation, and now form a three-dimensional network."], "on_the_method": {"known_error": "None applies, since it gives no value."}}, "run_times": {"this_property": ["The learned potential PET-OMat, first guess at the structure, which DFT may not use (24 atoms): 8 s on 4 vCPUs (Intel Xeon).", "The learned potential PET-OMat, screening and relaxations of candidate slabs, 4 runs: from 4.5 min (at most 96 atoms, 1 face) to 15 min (at most 96 atoms, 11 faces) on 16 vCPUs (AMD EPYC), summing to 33 min.", "r²SCAN+rVV10 relaxation in a fixed cell, 11 runs (spin-polarised, cell with vacuum): from 3.5 min (96 atoms, 6 k-points, 11 steps) to 22 min (120 atoms, 9 k-points, 27 steps) on 16 vCPUs, summing to 2.0 h.", "r²SCAN+rVV10 single point, 18 runs (spin-polarised): from 13 s (24 atoms, 108 k-points) to 16 min (120 atoms, 42 k-points, cell with vacuum) on 16 vCPUs, summing to 51 min.", "r²SCAN+rVV10 single point with band energies, 7 runs (spin-polarised): from 8 s (24 atoms, 24 k-points, bands at 1 k-point) to 7.7 min (72 atoms, 24 k-points, bands at 29 k-points, cell with vacuum) on 16 vCPUs, summing to 30 min.", "HSE06 single point with band energies (24 atoms, 24 k-points, bands at 2 k-points, spin-polarised): 54 s on 16 vCPUs (AMD EPYC).", "HSE06 single point (96 atoms, 4 k-points, spin-polarised, cell with vacuum): 4.9 min on 16 vCPUs (AMD EPYC).", "Together these used 64 vCPU-hours.", "These runs were for 6 cuts of its faces together."]}}